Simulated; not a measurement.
{"material": "amorphous SiO₂/largely crystalline HfO₂ with an oxide layer of 75% Eu and 25% U", "family": "dipole layers between amorphous silica and largely crystalline hafnia", "design": {"dopant": "Eu", "codopant": "U", "share": 25}, "added_cations_1e14_per_cm2": {"Eu": 5.44, "U": 1.81}, "method": "Learned potentials made this structure. NEP89 quenched the two films, and PET-MAD relaxed them, and then, with every mass set to 25 u, melted the middle of the stack at 5000 K, held it at 3200 K for 4.5 ps, cooled it to 1400 K in 9 ps and then to 100 K, and relaxed it. r²SCAN in VASP at 420 eV (PAW, Γ point, dipole correction) then relaxed it for up to 12 steps, towards 0.12 eV/Å. Atoms tagged 0 stayed where the potentials put them, and those tagged 2 moved as one body. A threshold shift is the vacuum step of a blank, which is the same stack with a layer of HfO₂, less this stack's. The learned potential is poor for open 4f shells, so it melted Y in place of Eu, and only the DFT relaxation tells the two apart. There Eu is trivalent, with its 4f electrons held in the core, so their levels are left out of the gap. Our DFT code has no PAW file of Eu, Gd or Yb with 4f in the core, so VASP calculated these cells. The undoped ones are our DFT code's.", "check_against_measurements": "This method missed its check: for six elements, differences between mean shifts were 0.32 V off, where 0.25 was allowed and predicting no change gives 0.44. That supports a large change's direction, and not its size. The other quantities are unchecked. No measured shift was compared for Eu. No measured shift was compared for U.", "limits": "There is no silicon channel, gate metal or fixed charge, and the layer was put at the interface by hand. The potentials have no explicit long-range electrostatics. PET-MAD's energies favour large dipoles more than r²SCAN's do, so it probably exaggerates differences between layers. The slab's free faces can set its gap. The melt's height is fixed by an assumed volume for each oxide, which the added thickness mostly repeats.", "note": "This is one small glass. Its step scatters from glass to glass by 0.6 to 1.2 V, depending on the layer, so only the mean of many is a prediction. A state's shares are of its weight inside VASP's PAW spheres, and another division would give other shares.", "zero_of_the_shifts": "The blank only adds HfO₂ to HfO₂, which should shift nothing, yet its vacuum step lies 0.26 ± 0.05 V from that of the stack with no layer, for an unknown cause. So the zero of these shifts is unsure by about that much, and those from the blank were mostly more negative than the measured ones.", "threshold_shift_of_all_cells_V": {"mean": -0.337, "standard_error": 0.071, "cells": 123, "mean_from_the_stack_with_no_layer": -0.099}, "r2SCAN": {"vacuum_step_hafnia_less_silica_eV": -0.544, "slab_gap_eV": 1.239, "highest_filled_state_shares": {"Si": 0.0, "O": 0.92, "Hf": 0.08, "U": 0.0, "Eu": 0.0}, "lowest_empty_state_shares": {"Si": 0.0, "O": 0.09, "Hf": 0.01, "U": 0.9, "Eu": 0.0}, "threshold_shift_V": 0.147, "largest_force_left_eV_per_angstrom": 0.177, "dopants": {"Eu": {"effective_coordination_number": 5.68, "oxygen_bond_angstrom": 2.336, "share_of_its_oxygens_on_Si": 0.59, "share_of_its_oxygens_on_Hf": 0.48}, "U": {"effective_coordination_number": 4.9, "oxygen_bond_angstrom": 2.058, "share_of_its_oxygens_on_Si": 0.45, "share_of_its_oxygens_on_Hf": 0.64}}, "Si_O_Si_bridges": 38, "oxygens_on_one_Si": 20, "O_O_bonds": 0}, "structure_from_the_learned_potentials": {"cell_angstrom": [10.5, 10.5, 31.0], "elements": "Si O O Si Si Si Si O O Si Si O Si O O O O O O Si O O Si O O O O Si O Si O Si O O O O O O Si O O O Si O Si O Si Si O Si O Si Si O O Si O O O O O O O Si O Si O O O O O O O O O O Hf O O O O O O Hf Hf O Hf Hf Hf Hf O Hf O O Hf Hf Hf O O O O O O Hf Hf O O O O O O O Hf O O Hf O O O O O Hf O Hf O O O O O O O Hf O Hf O Hf Hf O O O Hf O Hf Hf O O U O Eu O Eu Eu Eu O O O O O U O O O Eu O O O Eu", "tags": "11100111110010101000110110011010100010101011100001110010100110110111010111121121121111111211121121112122112111212211122121112212122112112111221111111111111111111111111", "positions_angstrom": [[2.098, 3.494, 17.087], [4.177, 4.331, 10.918], [5.228, 6.586, 11.63], [3.596, 3.694, 6.856], [5.059, 10.08, 8.676], [0.269, 2.826, 12.617], [1.954, 6.6, 12.589], [2.419, 9.084, 16.948], [5.441, 4.559, 13.319], [6.014, 8.842, 14.935], [6.963, 6.134, 8.443], [6.933, 4.547, 8.734], [5.256, 1.131, 13.772], [4.485, 0.013, 5.465], [3.192, 5.541, 13.089], [4.47, 0.942, 7.979], [1.885, 2.51, 12.715], [0.477, 1.61, 8.122], [4.698, 9.013, 7.528], [1.615, 8.083, 7.314], [2.699, 8.006, 12.472], [10.178, 5.777, 9.587], [4.222, 6.594, 6.808], [1.842, 0.203, 11.468], [10.099, 1.525, 11.927], [10.227, 4.294, 7.465], [6.672, 10.283, 8.842], [6.874, 6.94, 11.455], [6.251, 4.924, 15.709], [5.058, 1.201, 6.462], [9.93, 3.059, 13.995], [3.952, 9.093, 6.064], [10.117, 10.325, 10.003], [4.401, 7.62, 5.528], [2.312, 8.982, 6.105], [0.42, 6.954, 7.242], [1.736, 5.966, 11.08], [8.428, 6.353, 7.74], [4.28, 3.133, 9.84], [5.656, 6.439, 7.551], [4.459, 1.455, 15.171], [4.059, 3.789, 8.403], [2.775, 1.485, 11.785], [3.194, 2.055, 10.35], [7.179, 3.223, 9.669], [4.502, 2.638, 6.012], [7.608, 0.792, 7.943], [0.862, 3.185, 7.94], [8.03, 2.126, 8.814], [0.497, 9.826, 14.331], [5.366, 7.46, 14.393], [0.744, 4.886, 10.418], [9.959, 5.845, 7.981], [2.048, 3.235, 6.839], [10.43, 9.579, 12.762], [10.395, 0.1, 8.376], [7.037, 6.938, 9.848], [1.39, 3.783, 9.366], [3.802, 5.15, 6.207], [4.463, 9.655, 10.083], [4.135, 1.043, 12.567], [8.996, 0.065, 7.514], [0.046, 4.099, 11.659], [4.511, 5.208, 12.188], [0.916, 9.347, 8.115], [0.217, 0.107, 11.469], [5.739, 2.491, 9.914], [7.003, 8.382, 12.126], [6.688, 1.162, 6.627], [0.626, 6.514, 13.51], [2.917, 7.122, 7.723], [7.826, 5.977, 12.358], [2.191, 0.041, 19.022], [3.906, 2.134, 21.396], [9.077, 0.107, 20.966], [6.816, 0.303, 25.535], [7.976, 5.118, 17.035], [9.778, 5.313, 17.967], [8.746, 6.08, 23.895], [4.395, 1.221, 17.87], [6.099, 1.181, 19.925], [10.01, 4.039, 23.153], [4.029, 4.85, 20.409], [10.21, 2.324, 15.964], [9.213, 7.274, 19.532], [10.451, 8.51, 15.125], [1.649, 8.395, 18.743], [4.678, 8.12, 20.985], [0.326, 2.446, 22.272], [5.344, 5.88, 24.404], [9.174, 7.7, 21.716], [5.64, 2.434, 22.641], [7.721, 7.016, 17.768], [3.657, 9.471, 24.363], [7.17, 10.226, 20.772], [10.43, 6.011, 22.541], [7.683, 7.658, 23.189], [3.798, 9.971, 21.563], [8.473, 3.01, 16.591], [7.774, 8.723, 19.513], [6.729, 4.881, 25.378], [5.202, 9.256, 16.305], [0.449, 7.58, 23.659], [5.576, 9.922, 24.344], [3.723, 5.909, 18.711], [6.478, 8.602, 21.777], [7.49, 2.746, 23.445], [6.441, 6.024, 22.479], [3.077, 7.552, 19.827], [3.954, 7.166, 22.463], [2.068, 2.543, 23.279], [4.879, 6.764, 17.234], [2.821, 0.614, 23.107], [6.142, 7.95, 24.515], [5.085, 9.451, 19.377], [6.22, 8.389, 18.057], [1.483, 3.456, 18.567], [6.462, 0.335, 22.727], [4.702, 4.166, 23.381], [5.585, 6.85, 19.615], [3.59, 6.611, 24.907], [3.036, 4.225, 22.095], [10.285, 8.037, 17.851], [0.197, 0.638, 19.686], [8.625, 9.337, 23.806], [9.969, 0.871, 23.25], [1.322, 3.88, 21.124], [8.981, 2.467, 25.484], [0.303, 9.021, 20.164], [1.917, 5.706, 22.872], [4.537, 1.357, 23.931], [0.003, 4.339, 19.617], [8.918, 5.919, 15.331], [8.259, 0.995, 24.365], [0.341, 6.207, 20.444], [10.256, 9.443, 22.491], [8.383, 4.122, 24.58], [8.476, 5.45, 20.282], [1.312, 0.82, 21.393], [6.467, 3.356, 21.119], [2.54, 7.738, 23.662], [1.535, 9.67, 23.411], [6.524, 5.126, 20.508], [3.976, 0.711, 19.922], [7.208, 10.324, 17.565], [6.713, 4.228, 18.441], [3.304, 0.201, 16.337], [2.043, 10.251, 14.574], [0.555, 6.367, 16.084], [2.844, 6.419, 15.41], [9.089, 9.608, 16.725], [7.604, 3.827, 13.149], [6.583, 1.955, 17.936], [10.068, 0.494, 15.059], [3.527, 4.287, 17.089], [1.938, 6.454, 17.937], [10.083, 0.893, 17.732], [0.94, 4.089, 16.082], [4.536, 5.691, 15.359], [1.95, 1.941, 16.504], [9.895, 2.503, 20.287], [7.609, 8.732, 15.136], [8.926, 7.414, 13.679], [5.536, 9.99, 13.849], [7.776, 3.522, 11.108], [6.56, 1.978, 13.618], [4.594, 8.849, 12.001]]}, "structure_after_r2SCAN": {"cell_angstrom": [10.5, 10.5, 31.0], "elements": "Si O O Si Si Si Si O O Si Si O Si O O O O O O Si O O Si O O O O Si O Si O Si O O O O O O Si O O O Si O Si O Si Si O Si O Si Si O O Si O O O O O O O Si O Si O O O O O O O O O O Hf O O O O O O Hf Hf O Hf Hf Hf Hf O Hf O O Hf Hf Hf O O O O O O Hf Hf O O O O O O O Hf O O Hf O O O O O Hf O Hf O O O O O O O Hf O Hf O Hf Hf O O O Hf O Hf Hf O O U O Eu O Eu Eu Eu O O O O O U O O O Eu O O O Eu", "tags": "11100111110010101000110110011010100010101011100001110010100110110111010111121121121111111211121121112122112111212211122121112212122112112111221111111111111111111111111", "positions_angstrom": [[2.15, 3.63, 16.952], [4.22, 4.419, 10.881], [5.194, 6.727, 11.578], [3.596, 3.694, 6.856], [5.059, 10.08, 8.676], [0.279, 2.928, 12.584], [1.912, 6.698, 12.523], [2.383, 9.065, 16.909], [5.418, 4.74, 13.286], [5.964, 9.001, 14.884], [6.963, 6.134, 8.443], [6.933, 4.547, 8.734], [5.217, 1.265, 13.806], [4.485, 0.013, 5.465], [3.173, 5.674, 13.036], [4.47, 0.942, 7.979], [1.89, 2.613, 12.724], [0.477, 1.61, 8.122], [4.698, 9.013, 7.528], [1.615, 8.083, 7.314], [2.593, 8.13, 12.434], [10.182, 5.81, 9.581], [4.222, 6.594, 6.808], [1.855, 0.292, 11.486], [10.126, 1.63, 11.879], [10.227, 4.294, 7.465], [6.672, 10.283, 8.842], [6.837, 7.067, 11.388], [6.279, 5.06, 15.594], [5.058, 1.201, 6.462], [9.939, 3.185, 13.95], [3.952, 9.093, 6.064], [10.128, 10.35, 10.006], [4.401, 7.62, 5.528], [2.312, 8.982, 6.105], [0.42, 6.954, 7.242], [1.764, 6.033, 11.015], [8.428, 6.353, 7.74], [4.307, 3.18, 9.845], [5.656, 6.439, 7.551], [4.355, 1.47, 15.183], [4.059, 3.789, 8.403], [2.771, 1.587, 11.792], [3.196, 2.138, 10.36], [7.203, 3.233, 9.685], [4.502, 2.638, 6.012], [7.608, 0.792, 7.943], [0.862, 3.185, 7.94], [8.03, 2.126, 8.814], [0.48, 9.987, 14.326], [5.301, 7.64, 14.29], [0.772, 4.932, 10.383], [9.959, 5.845, 7.981], [2.048, 3.235, 6.839], [10.414, 9.708, 12.763], [10.395, 0.1, 8.376], [7.007, 7.012, 9.795], [1.39, 3.783, 9.366], [3.802, 5.15, 6.207], [4.409, 9.713, 10.064], [4.136, 1.161, 12.57], [8.996, 0.065, 7.514], [0.064, 4.203, 11.643], [4.491, 5.348, 12.124], [0.916, 9.347, 8.115], [0.229, 0.197, 11.451], [5.754, 2.517, 9.946], [7.022, 8.506, 12.062], [6.688, 1.162, 6.627], [0.593, 6.617, 13.445], [2.917, 7.122, 7.723], [7.781, 6.094, 12.276], [2.258, 0.239, 18.723], [4.029, 2.45, 21.236], [9.208, 0.491, 20.751], [6.926, 0.689, 25.318], [7.976, 5.378, 16.899], [9.792, 5.493, 17.766], [8.856, 6.466, 23.678], [4.279, 1.513, 17.758], [6.105, 1.421, 19.678], [10.12, 4.425, 22.937], [4.189, 5.117, 20.275], [10.189, 2.534, 15.908], [9.131, 7.546, 19.402], [10.416, 8.682, 15.11], [1.634, 8.489, 18.796], [4.82, 8.434, 20.805], [0.416, 2.837, 22.06], [5.453, 6.266, 24.188], [9.244, 8.06, 21.506], [5.746, 2.829, 22.47], [7.774, 7.286, 17.664], [3.766, 9.857, 24.146], [7.301, 10.63, 20.582], [10.535, 6.386, 22.331], [7.792, 8.044, 22.972], [3.893, 10.265, 21.387], [8.435, 3.269, 16.45], [7.873, 9.173, 19.231], [6.838, 5.267, 25.162], [5.109, 9.417, 16.228], [0.558, 7.966, 23.442], [5.686, 10.308, 24.128], [3.825, 6.127, 18.588], [6.62, 8.981, 21.528], [7.6, 3.132, 23.228], [6.557, 6.401, 22.26], [3.227, 7.758, 19.679], [4.079, 7.511, 22.281], [2.178, 2.929, 23.063], [4.933, 6.933, 17.062], [2.93, 1.0, 22.89], [6.251, 8.336, 24.298], [5.032, 9.703, 19.131], [6.224, 8.663, 17.902], [1.546, 3.56, 18.443], [6.571, 0.721, 22.511], [4.812, 4.552, 23.165], [5.717, 7.16, 19.452], [3.699, 6.997, 24.69], [3.115, 4.567, 21.962], [10.326, 8.246, 17.868], [0.326, 1.011, 19.522], [8.734, 9.723, 23.589], [10.078, 1.257, 23.033], [1.408, 4.341, 20.951], [9.09, 2.853, 25.267], [0.557, 9.46, 20.216], [2.026, 6.092, 22.656], [4.646, 1.743, 23.714], [0.163, 4.7, 19.404], [8.863, 6.087, 15.194], [8.368, 1.381, 24.149], [0.408, 6.668, 20.183], [10.369, 9.795, 22.309], [8.492, 4.508, 24.363], [8.568, 5.721, 20.135], [1.552, 1.326, 21.11], [6.615, 3.596, 20.896], [2.649, 8.124, 23.446], [1.644, 10.056, 23.194], [6.594, 5.377, 20.33], [4.023, 1.008, 19.793], [7.095, 10.645, 17.302], [6.671, 4.597, 18.312], [3.185, 0.291, 16.45], [2.035, 10.366, 14.622], [0.574, 6.558, 15.983], [2.862, 6.58, 15.345], [9.051, 9.809, 16.737], [7.657, 3.996, 13.199], [6.471, 2.277, 17.605], [10.079, 0.684, 15.02], [3.586, 4.416, 16.942], [1.954, 6.494, 17.965], [10.078, 1.193, 17.642], [0.977, 4.235, 15.974], [4.55, 5.828, 15.241], [1.931, 2.075, 16.384], [10.032, 2.89, 20.124], [7.538, 8.829, 15.159], [8.882, 7.64, 13.544], [5.621, 10.164, 13.793], [7.814, 3.545, 11.118], [6.479, 2.189, 13.759], [4.519, 9.001, 12.028]]}, "run_times": ["melt and quench of 2 cells with the learned potential PET-MAD, 64 runs (167 atoms): 3,577 to 6,317 s each on 4 vCPUs (AMD EPYC, Intel Xeon).", "r²SCAN relaxation in VASP, 128 runs (167 atoms): 1,064 to 16,756 s each on 16 vCPUs (AMD EPYC, Intel Xeon).", "HSE06 single point in VASP, 4 runs (167 atoms): 1,799 to 2,546 s each on 16 vCPUs (AMD EPYC)."]}